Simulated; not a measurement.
{"formula": "Ta6W5Cr", "space_group": "Immm", "property": "electric field gradients and quadrupole couplings", "method": {"name": "r²SCAN", "program": "dft", "known_error": "In our tests on 74 crystals, none a known magnet or with a U, 83 quadrupole couplings lay typically 10% from the measured ones, but small ones can be far off, and in four salts with nearly degenerate d orbitals Fe's Mössbauer splittings were mostly 1.6 to 3 times too large."}, "notes": ["The gradients are for atoms at rest. Vzz is the tensor's principal value of largest size. A coupling is the size of eQVzz/h, for the isotope's tabulated quadrupole moment Q (Stone, IAEA, INDC(NDS)-0833, 2021). A site's number counts its element's sites in the structure's order.", "Spin–orbit coupling is left out, which can move the gradients at and beside Ta and W. In our tests it moved some heavy elements' by next to nothing, and Bi's in Bi₂Se₃ by over half.", "We haven't compared a gradient at W1 and W3 with measurement, so the known error doesn't cover it.", "The remaining notes are on the crystal's structure and ground state.", "r²SCAN puts the magnetic metals Cr, Fe and Co too low in energy beside many of their compounds, so one that has been made can seem unstable, most of all where that element is among its competing phases.", "r²SCAN can give a metal moments that are too large, or that the real one lacks, and can choose the wrong order."], "caution": "Some of these results are doubtful; see the notes after them.", "structure": {"cell": {"a": 4.546, "b": 6.427, "c": 13.668}, "sites": [["Ta", "4g", 0, 0.2487, 0], ["Ta", "8l", 0, 0.2506, 0.333], ["W", "2b", 0, 0.5, 0.5], ["W", "4i", 0, 0, 0.1669], ["W", "4j", 0.5, 0, 0.3362], ["Cr", "2c", 0.5, 0.5, 0]], "relaxed_in": "r²SCAN", "starting_structure": "a calculated one from the Alexandria database"}, "values": {"sites": {"Ta1": {"Vzz_1e21_V_per_m2": 6.61, "asymmetry": 0.79, "isotope": "181Ta", "quadrupole_coupling_size_MHz": 507, "highest_NQR_line_MHz": 101}, "Ta2": {"Vzz_1e21_V_per_m2": 6.04, "asymmetry": 0.21, "isotope": "181Ta", "quadrupole_coupling_size_MHz": 463, "highest_NQR_line_MHz": 98.8}, "W1": {"Vzz_1e21_V_per_m2": 6.93, "asymmetry": 0.3}, "W2": {"Vzz_1e21_V_per_m2": null}, "W3": {"Vzz_1e21_V_per_m2": -3.32, "asymmetry": 0.21}, "Cr": {"Vzz_1e21_V_per_m2": 0.58, "asymmetry": 0.36, "Vzz_axis": "at 55° to its shortest bond (to Ta)", "isotope": "53Cr", "quadrupole_coupling_size_MHz": 2.12, "highest_NQR_line_MHz": 1.08}}}, "ground_state": {"method": "r²SCAN", "program": "dft", "energy_above_hull_meV_per_atom": 31, "magnetic_order": "antiferromagnetic"}, "notes_on_the_results": {"notes": ["In 10²¹ V/m², Vzz comes out as −1.42 (asymmetry 0.44) at W2. That isn't given as a value, since it changes much with the k-points.", "At Cr, a coarser mesh of k-points changes the gradient by 7%.", "By Löwdin's projections, Cr's d orbitals hold 5.02 electrons, and dxy + dx²−y² − (dxz + dyz)/2 − dz² is +0.02, with z along the axis of Vzz. These counts move charge from anions to cations, so they compare only between sites with like neighbours, and to about 0.03 electron. A positive imbalance makes Vzz more positive, but uneven p orbitals, which aren't counted, often outweigh it.", "At Ta1, Ta2, W1 and W3, a coarser mesh of k-points may change the gradient by up to a quarter, or by 0.04 × 10²¹ V/m² where it is small.", "The gradients are those of the magnetic state, whose order, uneven filling of the orbitals or slight distortion can give a site a gradient or an asymmetry that the structure's symmetry forbids. Where it makes a site's atoms differ, the largest is given. Vzz runs from +5.47 to +6.04 at Ta2. An NQR line leaves out the hyperfine field of that order, which would split it."]}, "run_times": {"this_property": ["r²SCAN single point with electric field gradients, 2 runs (24 atoms, spin-polarised): 53 s (288 k-points) and 95 s (525 k-points) on 16 vCPUs (AMD EPYC).", "r²SCAN single point (24 atoms, 288 k-points, spin-polarised): 99 s on 16 vCPUs (AMD EPYC).", "Together these used 66 vCPU-minutes."]}}